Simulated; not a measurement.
{"formula": "BaCaGe", "space_group": "Pnma", "property": "Seebeck coefficient against doping and temperature", "of": {"carriers": "holes"}, "method": {"name": "Boltzmann equation at a constant relaxation time, on r²SCAN's bands with spin–orbit coupling", "program": "The DFT code and BoltzTraP2 26.3.1", "known_error": "In our tests on 18 doped crystals with gaps under 1 eV in r²SCAN, it missed 76 measured coefficients by 24 μV/K in the median, and nine in ten by under 100. Our checks add no k-points between the lines that a note describes, so a value can occasionally be off by several times what they show, above all where many bands cross near an edge, as in a supercell."}, "notes": ["The undoped values hang on the gap, and the coefficient above all on the assumption that electrons and holes have the same relaxation time. At 300 K they hold only for a perfect crystal, since a real one's defects can outnumber so few carriers.", "Each mass is that of one parabolic band with as many holes and the same conductivity or Seebeck coefficient. Those are of the holes alone, and count the undoped crystal's own among them.", "The values without an axis are for grains of all orientations side by side.", "While one sign of carrier conducts, the coefficient depends on how the relaxation time changes with energy, and not on its length. The second set of values has scattering in proportion to the density of states, which in doped crystals missed measurements by more, nearly always falling short, and sometimes had the wrong sign.", "The highest power factor is sought among the dopings of 10¹⁷ to 10²¹ per cm³ that give the coefficient the carriers' own sign, and leave the Fermi level within 0.5 eV of the gap.", "Doping only moves the Fermi level in the static crystal's bands, which is crude at 10²¹ per cm³. Phonon drag and polarons are left out, and whether the crystal can be so doped or so heated isn't calculated."], "caution": "Some of these results are doubtful; see the notes after them.", "values": {"net_doping_per_cm3": [1e+18, 1e+19, 1e+20, 1e+21], "seebeck_coefficient_microvolt_per_K": {"300 K": [548, 351, 168, 56], "600 K": [123, 436, 258, 108], "900 K": [-165, 43, 312, 156]}, "seebeck_coefficient_with_scattering_by_density_of_states_microvolt_per_K": {"300 K": [483, 288, 118, -22], "600 K": [-356, 284, 189, 19], "900 K": [-274, -263, 149, 64]}, "seebeck_coefficient_by_axis_microvolt_per_K": {"a": {"300 K": [581, 383, 190, 46], "600 K": [300, 452, 264, 94], "900 K": [-48, 178, 314, 143]}, "b": {"300 K": [532, 336, 156, 51], "600 K": [107, 425, 248, 105], "900 K": [-176, 24, 304, 154]}, "c": {"300 K": [545, 348, 160, 110], "600 K": [-121, 441, 285, 157], "900 K": [-258, -102, 335, 196]}}, "conductivity_over_relaxation_time_1e18_per_ohm_m_s": {"300 K": [0.028, 0.28, 2.6, 16], "600 K": [0.045, 0.2, 1.9, 13], "900 K": [0.41, 0.35, 1.4, 10]}, "conductivity_over_relaxation_time_by_axis_1e18_per_ohm_m_s": {"a": {"300 K": [0.024, 0.25, 2.6, 19], "600 K": [0.038, 0.21, 2.1, 15], "900 K": [0.28, 0.29, 1.4, 11]}, "b": {"300 K": [0.05, 0.49, 4.3, 23], "600 K": [0.074, 0.33, 3.1, 19], "900 K": [0.67, 0.57, 2.1, 15]}, "c": {"300 K": [0.0085, 0.085, 0.79, 5.5], "600 K": [0.023, 0.067, 0.62, 5.2], "900 K": [0.27, 0.2, 0.52, 4.5]}}, "undoped_seebeck_coefficient_microvolt_per_K": {"300 K": -387, "600 K": -230, "900 K": -183}, "undoped_seebeck_coefficient_with_scattering_by_density_of_states_microvolt_per_K": {"300 K": -778, "600 K": -404, "900 K": -271}, "undoped_seebeck_coefficient_by_axis_microvolt_per_K": {"a": {"300 K": -186, "600 K": -69, "900 K": -74}, "b": {"300 K": -359, "600 K": -240, "900 K": -194}, "c": {"300 K": -661, "600 K": -370, "900 K": -268}}, "undoped_conductivity_over_relaxation_time_1e18_per_ohm_m_s": {"300 K": 0.00019, "600 K": 0.052, "900 K": 0.42}, "undoped_conductivity_over_relaxation_time_by_axis_1e18_per_ohm_m_s": {"a": {"300 K": 0.00012, "600 K": 0.035, "900 K": 0.29}, "b": {"300 K": 0.00033, "600 K": 0.086, "900 K": 0.7}, "c": {"300 K": 0.00013, "600 K": 0.034, "900 K": 0.28}}, "undoped_carriers_of_each_sign_per_cm3": {"300 K": 1800000000000000.0, "600 K": 6e+17, "900 K": 6.8e+18}, "fermi_level_below_the_valence_band_top_eV": {"300 K": [-0.1, -0.04, 0.03, 0.18], "600 K": [-0.25, -0.15, -0.02, 0.15], "900 K": [-0.32, -0.27, -0.11, 0.09]}, "conductivity_mass_in_electron_masses": {"300 K": [1.0, 1.0, 1.1, 1.8], "600 K": [1.4, 1.4, 1.5, 2.1], "900 K": [2.1, 2.1, 2.1, 2.8]}, "seebeck_mass_in_electron_masses": {"300 K": [1.5, 1.5, 1.6, 1.9], "600 K": [1.7, 1.7, 1.7, 2.0], "900 K": [1.9, 1.9, 2.0, 2.2]}, "highest_power_factor_over_relaxation_time_1e10_W_per_m_K2_s": {"300 K": 7.3, "600 K": 16, "900 K": 25}, "doping_at_that_power_factor_per_cm3": {"300 K": 1e+20, "600 K": 4e+20, "900 K": 9e+20}, "seebeck_coefficient_at_that_power_factor_microvolt_per_K": {"300 K": 156, "600 K": 155, "900 K": 161}, "gap_of_these_bands_eV": 0.47}, "structure": {"cell": {"a": 8.599, "b": 5.093, "c": 9.133}, "sites": [["Ba", "4c", 0.0276, 0.25, 0.1766], ["Ca", "4c", 0.1417, 0.25, 0.5759], ["Ge", "4c", 0.2825, 0.25, 0.8931]], "relaxed_in": "r²SCAN", "starting_structure": "a calculated one from the Materials Project"}, "ground_state": {"method": "r²SCAN", "program": "dft", "energy_above_hull_meV_per_atom": 0, "magnetic_order": "none"}, "notes_on_the_results": {"notes": ["The undoped crystal's own electrons and holes change the coefficient by 10 μV/K or more up to 10¹⁹ per cm³ at 600 K and up to 10²⁰ at 900 K, and the second set's often at heavier doping and lower temperature too. Those values, of which some even have their sign reversed, hang on the gap, and on giving electrons and holes the same relaxation time. r²SCAN usually makes a gap too narrow. HSE06 gives these bands a gap of 0.68 eV.", "The bands have a gap of 0.47 eV, against a gap of 0.47 eV without spin–orbit coupling.", "Within 0.3 eV of their top, the valence bands have maxima at Γ (one valley), at the zone-boundary point k = (0, 0, 0.5) (one valley, 0.16 eV lower), at Γ (one valley, 0.16 eV lower), at a point near k = (0.5, 0.11, 0.5) (2 valleys, 0.22 eV lower) and further off at other points. Here k is in the reciprocal axes of the conventional cell. Valleys with a barrier of under 15 meV between them count as one. Where two bands cross, the interpolation can make the crossing look like a valley.", "The sums count the calculated bands' states within 1.2 eV of the band edges, with BoltzTraP2's limit on the Fermi function's argument (fd._FD_XMAX) set to 60. For the second set, our script finds the mean squared velocity at each energy in bins of 0.005 meV, on up to eight randomly shifted k-meshes.", "BoltzTraP2 interpolated the bands from 323 k-points that symmetry leaves distinct, and misses further points near the edges by about 2 meV. The crystal's lattice planes lie up to 9.1 Å apart, so each k-point near a band edge was put on a line of 12 across the zone, at right angles to those planes. As a check, the sums were repeated with lines of half as many, and with a Fourier series that is smoother from one line to the next, each time with other random shifts. That changes the given tables of Seebeck coefficients and conductivities by 5% or less, with a coefficient's size taken as at least 86 μV/K and at most 500.", "The remaining notes are on the crystal's structure and ground state.", "In r²SCAN, a gap as narrow as this crystal's is often half the real one, or less."]}, "run_times": {"this_property": ["r²SCAN+SOC single point with band energies, 5 runs (12 atoms, 54 k-points): from 17 s (bands at 6 k-points) to 77 s (bands at 216 k-points) on 16 vCPUs, summing to 3.2 min.", "BoltzTraP2, band interpolation and Boltzmann transport, 3 runs (12 atoms, 17 bands): from 18 s to 26 s (both of those: 323 irreducible k-points) on 4 vCPUs (AMD EPYC), summing to 69 s.", "BoltzTraP2, band interpolation and search for valleys (12 atoms, 17 bands, 113 irreducible k-points): 5 s on 4 vCPUs (Intel Xeon).", "Together these used 57 vCPU-minutes."]}}